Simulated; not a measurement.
{"formula": "Ta9O21(AsO4)", "space_group": "I-4", "property": "spin–orbit splittings at the band edges", "method": {"name": "r²SCAN with spin–orbit coupling", "program": "dft", "known_error": "In our tests on 11 semiconductors with no atom heavier than tellurium, r²SCAN's split-off energies were typically 5% under the measured ones (in Carrier and Wei, arXiv:cond-mat/0403409), while its gaps are usually too narrow, and its spin splittings have had only one test against measurement (Sakano et al., arXiv:1205.3005)."}, "notes": ["The bands, and so the gap, were made self-consistent with spin–orbit coupling, with no atom moved.", "Coordinates of k are in the reciprocal axes of the conventional cell.", "The remaining notes are on the crystal's structure and ground state.", "In a wide-gap oxide of Ti, V, Nb, Ta, Mo or W, the gap in r²SCAN is typically 0 to 15% below the measured edge of absorption, by our tests."], "structure": {"cell": {"a": 15.696, "c": 3.829}, "sites": [["Ta", "2a", 0, 0, 0], ["Ta", "8g", 0.1043, 0.22, 0.9957], ["Ta", "8g", 0.1174, 0.6752, 0.9991], ["As", "2c", 0, 0.5, 0.25], ["O", "2b", 0, 0, 0.5], ["O", "8g", 0.0106, 0.7205, 0.9954], ["O", "8g", 0.052, 0.1159, 0.9986], ["O", "8g", 0.0536, 0.427, 0.4857], ["O", "8g", 0.1133, 0.2524, 0.4947], ["O", "8g", 0.1468, 0.6579, 0.5061], ["O", "8g", 0.1758, 0.7825, 0.0113]], "relaxed_in": "r²SCAN", "starting_structure": "a guess, made by putting other elements into another crystal's structure, and relaxing or resizing it with learned potentials"}, "values": {"r²SCAN_gap_without_the_coupling_eV": 3.32, "r²SCAN_gap_with_the_coupling_eV": 3.29, "valence_top_at": "zone-boundary point k = (0.5, 0.5, 0.5)", "conduction_bottom_at": "near k = (1, 0, 0.25)", "valence_spin_splitting_meV": 3, "conduction_spin_splitting_meV": 0}, "ground_state": {"method": "r²SCAN", "program": "dft", "energy_above_hull_meV_per_atom": 0, "magnetic_order": "none"}, "notes_on_the_results": {"notes": ["Without the coupling, neither edge is a threefold level that lies clear of the other bands, so no split-off energy is given.", "Spins at the valence edge: the band's two branches lie 2.7 meV apart. The edge is a valley away from the k-points at which time reversal makes them meet, so it has no linear coefficient.", "Spins at the conduction edge: the band's two branches lie within 1 meV of each other. The edge is a valley away from the k-points at which time reversal makes them meet, so it has no linear coefficient. Of such points the band comes nearest to the edge at the zone-boundary point k = (1, 0, 0), 117 meV higher, near which its branches part by 2αk, with α of 0.07 eV Å across [0 0 1] and next to nothing along it."]}, "run_times": {"this_property": ["r²SCAN+SOC single point with band energies (35 atoms, 24 k-points, with a search for the band edges over many further k-points): 72 s on 16 vCPUs (AMD EPYC)."]}}